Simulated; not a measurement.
{"formula": "Ca2TiMoO6", "space_group": "P-1", "property": "phonon spectrum", "method": {"name": "harmonic phonons by finite displacements in r²SCAN+U", "program": "The DFT code for the forces and phonopy 4.13 for the interpolation, with our own scripts for the force constants and sums", "known_error": "In our tests of r²SCAN on magnetic insulators, mostly with a U, the highest optical frequency at Γ, without any longitudinal shift, was typically 1% from the measured one and at worst 35% (17 crystals), and the entropy, which lacks the spins' part, up to 22% too low (4)."}, "notes": ["The force constants are from frozen waves at 8 distinct wavevectors, on a superlattice that is at least 10 Å across.", "The LO–TO splitting is from Born charges and ε∞ found by perturbation theory with PBEsol+U, on the crystal as relaxed in PBEsol+U, with a U of 4.38 eV on Mo, so the longitudinal modes and the highest frequency are less sure than the rest.", "The sums over the modes are given whether or not the crystal survives to each temperature, and leave out anharmonicity, thermal expansion and the spins' part.", "An instability between the calculated wavevectors could be missed, as could a weak one to a uniform strain.", "The Debye temperature is that of a Debye spectrum with the same mean frequency, and can lie far from the usual one, which rests on the sound waves.", "The dispersion's lines are in the reciprocal axes of the conventional cell, and run from Γ up to the wave that doubles the primitive cell. A point with * is interpolated, which is least sure for the lowest branches, and can make a real mode imaginary. At ζ = 0 the longitudinal modes have their shift for that direction.", "Wavevectors q are in the reciprocal axes of the conventional cell.", "The remaining notes are on the crystal's structure and ground state.", "The gap in r²SCAN+U may be too narrow, but a U on Mo or W can also open a gap in a crystal that is really a metal.", "r²SCAN+U can choose the wrong magnetic order, or give one to a crystal that really has none.", "With a U, an order of the d orbitals can distort a crystal far more than it really does."], "caution": "Some of these results are doubtful; see the notes after them.", "values": {"has_imaginary_modes": false, "highest_frequency_cm-1": 765, "optical_frequencies_at_gamma_cm-1": [82, 117, 141, 149, 154, 154, 169, 173, 177, 182, 190, 200, 205, 210, 221, 225, 227, 233, 235, 253, 256, 263, 271, 285, 288, 304, 309, 321, 330, 334, 336, 350, 351, 357, 360, 372, 382, 389, 419, 436, 438, 450, 451, 463, 472, 493, 506, 522, 525, 541, 543, 576, 579, 594, 719, 746, 761], "frequencies_at_zone_boundary_cm-1": {"q = (0, 0, 1/2)": [81, 82, 96, 99, 142, 142, 165, 167, 168, 170, 186, 186, 192, 192, 194, 203, 209, 219, 231, 233, 240, 241, 249, 259, 275, 276, 280, 290, 308, 319, 323, 333, 344, 345, 346, 363, 364, 369, 382, 383, 420, 423, 443, 444, 449, 449, 480, 482, 507, 510, 519, 524, 528, 531, 584, 591, 722, 723, 758, 758], "q = (1/2, 1/2, 0)": [83, 106, 110, 116, 123, 142, 146, 151, 152, 154, 156, 166, 173, 185, 198, 200, 202, 207, 208, 232, 241, 243, 251, 264, 269, 275, 284, 294, 298, 304, 308, 311, 328, 345, 346, 368, 373, 373, 379, 385, 407, 411, 418, 464, 470, 480, 482, 490, 497, 501, 505, 526, 534, 555, 579, 603, 715, 722, 737, 754], "q = (1/2, 0, 0)": [85, 112, 115, 118, 118, 138, 146, 153, 154, 161, 163, 164, 183, 203, 206, 214, 215, 221, 224, 229, 240, 250, 257, 258, 262, 266, 281, 293, 313, 317, 320, 330, 350, 350, 355, 362, 366, 368, 396, 398, 400, 416, 418, 421, 478, 478, 487, 495, 507, 519, 520, 540, 557, 563, 579, 604, 727, 738, 744, 754], "q = (0, 1/2, 0)": [86, 111, 119, 123, 129, 142, 143, 151, 156, 164, 167, 175, 179, 189, 191, 209, 213, 217, 235, 239, 245, 255, 260, 266, 270, 285, 288, 304, 308, 315, 317, 333, 339, 344, 349, 360, 360, 366, 387, 403, 407, 418, 421, 435, 469, 474, 478, 496, 502, 505, 521, 541, 564, 568, 578, 604, 727, 740, 745, 753], "q = (0, 1/2, 1/2)": [113, 115, 122, 122, 134, 136, 140, 140, 167, 167, 169, 175, 208, 213, 221, 223, 230, 235, 240, 243, 256, 258, 268, 268, 280, 288, 289, 299, 313, 317, 322, 324, 336, 337, 343, 345, 375, 380, 384, 392, 403, 409, 421, 427, 465, 472, 481, 482, 497, 498, 530, 534, 564, 565, 602, 609, 732, 736, 752, 753], "q = (1/2, 0, 1/2)": [114, 118, 122, 125, 129, 134, 148, 149, 156, 158, 169, 169, 204, 206, 215, 217, 230, 236, 239, 243, 247, 251, 257, 260, 276, 279, 285, 286, 317, 320, 330, 336, 341, 348, 355, 359, 367, 372, 385, 391, 406, 407, 413, 417, 464, 473, 492, 492, 501, 506, 530, 533, 559, 561, 602, 610, 734, 734, 750, 753], "q = (1/2, 1/2, 1/2)": [121, 124, 127, 132, 137, 139, 146, 147, 154, 154, 164, 166, 173, 178, 199, 202, 208, 219, 235, 239, 241, 244, 248, 251, 264, 286, 297, 300, 309, 312, 320, 325, 341, 355, 363, 367, 374, 374, 395, 399, 403, 404, 411, 416, 450, 458, 486, 488, 511, 514, 514, 521, 536, 540, 604, 607, 726, 727, 748, 749]}, "dispersion_cm-1": {"(ζ, 0, 0)": {"ζ = 0": [0, 0, 0, 83, 118, 145, 154, 154, 159, 169, 173, 180, 182, 190, 200, 205, 212, 222, 227, 228, 233, 235, 253, 259, 267, 285, 288, 302, 309, 310, 327, 330, 334, 346, 351, 357, 360, 361, 372, 388, 419, 431, 436, 447, 451, 463, 472, 483, 497, 508, 524, 532, 541, 576, 579, 594, 715, 719, 746, 761], "ζ = 1/4*": [62, 69, 87, 118, 134, 141, 150, 151, 153, 163, 170, 175, 176, 185, 192, 198, 213, 219, 227, 234, 235, 239, 261, 262, 274, 285, 286, 300, 315, 319, 322, 325, 340, 343, 348, 355, 360, 372, 381, 390, 409, 421, 430, 434, 465, 473, 474, 495, 502, 512, 519, 533, 559, 569, 579, 593, 721, 724, 747, 760], "ζ = 1/2": [85, 112, 115, 118, 118, 138, 146, 153, 154, 161, 163, 164, 183, 203, 206, 214, 215, 221, 224, 229, 240, 250, 257, 258, 262, 266, 281, 293, 313, 317, 320, 330, 350, 350, 355, 362, 366, 368, 396, 398, 400, 416, 418, 421, 478, 478, 487, 495, 507, 519, 520, 540, 557, 563, 579, 604, 727, 738, 744, 754]}, "(0, ζ, 0)": {"ζ = 0": [0, 0, 0, 83, 120, 142, 149, 154, 160, 173, 174, 178, 182, 190, 200, 205, 211, 221, 227, 227, 233, 252, 253, 256, 267, 285, 285, 292, 309, 312, 321, 332, 334, 350, 351, 357, 360, 368, 378, 389, 414, 419, 436, 448, 451, 463, 472, 480, 493, 508, 525, 541, 541, 576, 579, 594, 717, 719, 746, 761], "ζ = 1/4*": [65, 68, 94, 115, 129, 139, 144, 149, 161, 167, 172, 174, 180, 187, 203, 206, 207, 211, 221, 230, 248, 252, 257, 263, 277, 282, 291, 301, 303, 318, 322, 334, 337, 342, 347, 355, 361, 371, 383, 396, 406, 420, 433, 442, 457, 463, 474, 494, 496, 512, 518, 539, 558, 572, 578, 595, 721, 727, 748, 759], "ζ = 1/2": [86, 111, 119, 123, 129, 142, 143, 151, 156, 164, 167, 175, 179, 189, 191, 209, 213, 217, 235, 239, 245, 255, 260, 266, 270, 285, 288, 304, 308, 315, 317, 333, 339, 344, 349, 360, 360, 366, 387, 403, 407, 418, 421, 435, 469, 474, 478, 496, 502, 505, 521, 541, 564, 568, 578, 604, 727, 740, 745, 753]}, "(0, 0, ζ)": {"ζ = 0": [0, 0, 0, 115, 137, 149, 152, 154, 157, 171, 173, 182, 186, 190, 200, 205, 212, 224, 227, 233, 234, 253, 253, 263, 270, 285, 288, 304, 309, 320, 328, 332, 334, 345, 350, 351, 357, 370, 380, 388, 419, 423, 436, 441, 451, 451, 463, 476, 493, 512, 522, 525, 541, 543, 576, 594, 708, 719, 746, 761], "ζ = 1/4*": [46, 50, 93, 110, 124, 145, 147, 160, 166, 181, 183, 185, 193, 197, 200, 209, 214, 215, 220, 225, 239, 246, 250, 260, 269, 278, 285, 300, 310, 321, 329, 331, 339, 345, 347, 356, 364, 369, 378, 385, 426, 428, 431, 443, 449, 454, 459, 493, 497, 511, 517, 521, 536, 539, 579, 593, 714, 722, 749, 762], "ζ = 1/2": [81, 82, 96, 99, 142, 142, 165, 167, 168, 170, 186, 186, 192, 192, 194, 203, 209, 219, 231, 233, 240, 241, 249, 259, 275, 276, 280, 290, 308, 319, 323, 333, 344, 345, 346, 363, 364, 369, 382, 383, 420, 423, 443, 444, 449, 449, 480, 482, 507, 510, 519, 524, 528, 531, 584, 591, 722, 723, 758, 758]}}, "density_of_states": {"bin_width_cm-1": 40, "percent_of_modes": [0, 1, 4, 10, 9, 10, 8, 8, 9, 7, 6, 4, 8, 4, 4, 1, 0, 0, 6, 0]}, "mean_frequency_cm-1": 343, "mean_frequency_by_element_cm-1": {"Ca": 205, "Ti": 300, "Mo": 253, "O": 411}, "debye_temperature_of_the_mean_frequency_K": 658, "widest_gap_cm-1": 95, "branch_groups": [{"branches": 56, "range_cm-1": [0, 613], "kinetic_energy_percent": {"O": 58, "Ca": 21, "Mo": 11, "Ti": 11}}, {"branches": 4, "range_cm-1": [708, 765], "kinetic_energy_percent": {"O": 95}}], "zero_point_energy_meV_per_atom": 63.8, "vibrational_free_energy_meV_per_atom": {"50 K": 64, "100 K": 63, "200 K": 55, "298 K": 39, "600 K": -46, "1000 K": -214}, "vibrational_entropy_J_per_K_mol_atoms": {"50 K": 0.7, "100 K": 3.7, "200 K": 11.7, "298 K": 18.8, "600 K": 34.0, "1000 K": 46.2}, "isochoric_heat_capacity_J_per_K_mol_atoms": {"50 K": 2.0, "100 K": 7.5, "200 K": 15.6, "298 K": 19.6, "600 K": 23.3, "1000 K": 24.3}, "isochoric_specific_heat_at_298_K_J_per_g_K": 0.611, "mean_on_site_force_constant_N_per_m": {"Ca": 117, "Ti": 308, "Mo": 452, "O": 186}, "rms_displacement_along_one_axis_at_298_K_Å": {"Ca": 0.082, "Ti": 0.066, "Mo": 0.052, "O": 0.079}, "rms_displacement_along_one_axis_at_0_K_Å": {"Ca": 0.049, "Ti": 0.039, "Mo": 0.03, "O": 0.056}, "rms_displacement_by_axis_at_298_K_Å": {"Ca": {"a": 0.081, "b": 0.079, "c": 0.086}, "Ti": {"a": 0.063, "b": 0.061, "c": 0.072}, "Mo": {"a": 0.053, "b": 0.052, "c": 0.05}, "O": {"a": 0.077, "b": 0.079, "c": 0.08}}}, "structure": {"cell": {"a": 5.421, "b": 5.573, "c": 7.673, "alpha": 89.89, "beta": 89.73, "gamma": 89.98}, "sites": [["Ca", "2i", 0.0143, 0.5529, 0.251], ["Ca", "2i", 0.4884, 0.0449, 0.249], ["Ti", "1a", 0, 0, 0], ["Ti", "1b", 0, 0, 0.5], ["Mo", "1e", 0.5, 0.5, 0], ["Mo", "1h", 0.5, 0.5, 0.5], ["O", "2i", 0.0863, 0.0255, 0.7496], ["O", "2i", 0.1958, 0.285, 0.4516], ["O", "2i", 0.2018, 0.2928, 0.0446], ["O", "2i", 0.2873, 0.8026, 0.0458], ["O", "2i", 0.2937, 0.7947, 0.4545], ["O", "2i", 0.4135, 0.5241, 0.7501]], "relaxed_in": "r²SCAN+U (U = 1.4 eV on Ti and 2.7 eV on Mo)", "starting_structure": "a calculated one from the Open Quantum Materials Database"}, "ground_state": {"method": "r²SCAN+U", "program": "dft", "energy_above_hull_meV_per_atom": 5, "magnetic_order": "antiferromagnetic"}, "notes_on_the_results": {"notes": ["The optical frequencies at Γ are without the shift of the longitudinal modes, which takes none above the highest.", "The zone's boundary is listed only where a wave doubles the cell. The softest mode there has 35% of its kinetic energy on Mo, 24% on O, 24% on Ca and 18% on Ti.", "The forces are those of its calculated antiferromagnetic order at 0 K.", "Its d or f orbitals are ordered, and how its modes split depends on which of their states the search found.", "The remaining notes are on the crystal's structure and ground state.", "The crystal's structure is within 0.1 Å of space group P2_1/m.", "The crystal's relaxation began in space group P2_1/m with 20 atoms in the primitive cell, and didn't keep that symmetry."]}, "run_times": {"this_property": ["r²SCAN+U single point, 289 runs (spin-polarised): from 63 s (40 atoms, 4×4×4 k-mesh) to 7.5 min (80 atoms, 32 k-points) on 16 vCPUs (Intel Xeon), summing to 13 h.", "PBEsol+U single point, 2 runs (40 atoms, 3×3×3 k-mesh, spin-polarised): 8 to 22 s each on 16 vCPUs.", "PBEsol+U search for the lowest filling of the orbitals (40 atoms, 8 k-points, spin-polarised, light settings): 3.5 min on 4 vCPUs (Intel Xeon).", "PBEsol+U relaxation, 2 runs (40 atoms, spin-polarised): 62 s (90 k-points, 2 steps) and 71 s (3×3×3 k-mesh, 8 steps) on 16 vCPUs (Intel Xeon).", "PBEsol+U single point with band energies, 2 runs (40 atoms, 90 k-points, spin-polarised): 29 s (bands at 35 k-points) and 2.0 min (bands at 69 k-points) on 16 vCPUs.", "PBEsol+U DFPT permittivity and Born charges with their ground state (40 atoms, 48 k-points, further k-points of its own for the field's response, spin-polarised): 16 min on 16 vCPUs (Intel Xeon).", "phonopy, phonon spectrum and thermal properties from given force constants (20 atoms): 27 s on 4 vCPUs (Intel Xeon).", "phonopy, phonon density of states from given force constants (20 atoms): 10 s on 4 vCPUs (Intel Xeon).", "phonopy, phonon dispersion from given force constants (20 atoms): 2 s on 4 vCPUs (Intel Xeon).", "Together these used 213 vCPU-hours."]}}